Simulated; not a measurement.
{"formula": "Pd3Cu2As", "space_group": "Cmmm", "property": "Bader charges", "method": {"name": "r²SCAN, with Bader's analysis of the density", "program": "our DFT code", "known_error": "In our tests on over 100 crystals, our DFT code's and VASP's mean charges of an element differed by 0.01 e in the median, and by about 0.3 e at most, in perchlorates, where our DFT code's match a calculation with all the electrons."}, "notes": ["Sites are numbered by element in the order of the structure's list, and are given only where an element's atoms differ by 0.05 e or more.", "A Bader charge is not an oxidation state: in a salt it's usually smaller, and in an alloy it also counts how the atoms share the space.", "Our own script averages the atoms' charges, and gives any maximum of the density on a bond between two like atoms of a non-metal or metalloid to those atoms.", "Electrons between the atoms, as in an electride, count as an atom's unless the density has a maximum there."], "structure": {"cell": {"a": 4.406, "b": 13.501, "c": 5.656}, "sites": [["Pd", "4k", 0, 0, 0.2476], ["Pd", "8n", 0, 0.3338, 0.2499], ["Cu", "2b", 0.5, 0, 0], ["Cu", "2c", 0.5, 0, 0.5], ["Cu", "4i", 0, 0.1671, 0], ["As", "4j", 0, 0.1544, 0.5]], "relaxed_in": "r²SCAN", "starting_structure": "a calculated one from the Alexandria database"}, "values": {"mean_charges_e": {"Pd": -0.2, "Cu": 0.25, "As": 0.11}, "charges_of_unlike_sites_e": {"Pd1": -0.24, "Pd2": -0.18, "Cu1": 0.22, "Cu2": 0.29, "Cu3": 0.25}, "mean_basin_volumes_Å3": {"Pd": 15.6, "Cu": 11.3, "As": 14.8}}, "ground_state": {"method": "r²SCAN", "program": "our DFT code", "energy_above_hull_meV_per_atom": 76, "magnetic_order": "none"}, "run_times": {"this_property": ["Our DFT code, r²SCAN single point with Bader charges (12 atoms, 540 k-points): 2.6 min on 4 vCPUs (Intel Xeon)."]}}